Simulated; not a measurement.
{"pair": "Zn–Hf", "atomic_numbers": [30, 72], "series": ["Short-range repulsion between Zn and another atom", "Short-range repulsion between Hf and another atom"], "about": "The energy of two neutral atoms as they're pushed together, over that of the separate atoms in the same method. It sets how an ion scatters and slows in plasma etching, sputtering and implantation. Each value is that of the lowest electronic state found with the nuclei at rest. A real collision can be too fast to stay in that state, and can eject electrons, and in a solid the neighbours change the last few eV.", "method": "All-electron calculations in PySCF, spin-unrestricted, with scalar relativity (spin-free X2C), Gaussian nuclei, density fitting and no spin–orbit coupling. The basis is Dyall's uncontracted all-electron triple-zeta one, to which we added even-tempered diffuse functions, and d and f functions in its gaps. It has no counterpoise correction. Of the functionals, r²SCAN is the main one, and only ωB97M-V has a term for dispersion.", "search": "At each distance r²SCAN searched the spins and the numbers of filled σ, π, δ and φ orbitals, in the like double-zeta basis, with real orbitals and the symmetry C2v. It moved one electron at a time, tried the neighbouring distances' configurations and orbitals, and tried opposite spins on the two atoms. The other methods ranked up to twelve of its configurations within 2 eV of its lowest, in that basis. Its own lowest few and each of theirs were then run in the triple-zeta basis, where each method gives its lowest. They all start from r²SCAN's orbitals, so they can miss a state that it puts higher or lacks, as where Hartree–Fock would part the two spins further, or slide into another of the same symmetry. No solution's stability was tested, so one may be a saddle point, and too high. For each free atom, up to eight within 2 eV were run in every method. A d-block atom was also run from every high-spin filling of its s and d orbitals, and of their hybrids. Under about 100 eV, Hartree–Fock then made a like search of its own for the pair, and gives the lower of its two results. MP2 and CCSD(T) weren't run on that search's states.", "correlated_methods": "CCSD(T) is unrestricted MP2 in the triple-zeta basis, plus the difference between CCSD(T) and MP2 in the double-zeta one, without its highest empty orbitals. For the pair it's the lowest over the configurations that are lowest in r²SCAN, ωB97M-V or MP2. A run with an amplitude over 0.6 has broken down, and isn't counted, for the pair or for an atom. CCSD(T) also needs the same Hartree–Fock determinant in both bases. So under 100 eV it isn't given where a jump in the difference between their MP2 correlation energies suggests otherwise, as at about 0.2% of points. MP2 and CCSD(T) correlate the outer 36 of the 102 electrons, and are given only at distances where a gap still lies between those and the rest. In MP2 tests of four heavy pairs that freeze shallow shells, that raised the repulsion by up to 4% at 20 to 110 eV, and by up to 16% at a few eV.", "formulas": "ZBL, Kr–C and Molière aren't calculations of this pair. They're the general screened Coulomb formulas that simulators of sputtering and implantation use, with the last two on Firsov's screening length, as in SDTrimSP's manual (Mutzke et al., report IPP 2019-02).", "numerical_checks": "A sample of 89 pairs was searched again, about twice as widely. Atoms with open d shells are the hardest to search, and there is one such atom in 39 of those pairs, and two in 14. Of the sample's 1845 distances, the second search was over 0.05 eV lower at 5 (at worst by 0.08 eV, for Mg–La at 2.2 Å, or 4% of its energy of 2.11 eV), and the first at 4 (at worst by 0.12 eV, for Br–Zr at 2 Å, or 7.1% of its energy of -1.67 eV). At 24 test geometries of 12 pairs, a much finer grid, exact integrals on the same density, and dropping fewer nearly dependent functions each moved r²SCAN's repulsion by at most 0.004 eV, and at most 0.7%.", "lab_check": "This sort of pair hasn't been checked against measurements, which we have only for pairs of noble gases. Pairs of noble gases missed our check against 26 curves of 14 pairs, which were fitted to the scattering of fast beams between 1954 and 1974, and mostly come from one review (Leonas, Sov. Phys. Usp. 15, 266 (1973)). At the middles of those curves, from 0.4 to 78 eV, r²SCAN's closest approach is off by a mean 5.4% (the mark was 5%, the signed mean is +3.7% and the worst 13%), CCSD(T)'s by 5.4% and the ZBL formula's by 9.7%. In its changes between pairs, of a mean 0.61 Å, r²SCAN is off by 21% (the mark was a third), with the right sign in 219 of the 222 over 0.1 Å.", "doubts": ["All the methods lack spin–orbit coupling, which is strong in Hf. In rough tests of six pairs with W, Pt, Pb or Bi (smeared r²SCAN without spin, in the double-zeta basis), it raised the repulsion by 8 to 48% at 2 to 5 eV, and moved it by up to 5% near 35 eV, and by at most 0.6% over 200 eV. So the last few eV are probably too low, and the free atom's spin needn't be the real one's.", "Some of these results are doubtful; see the notes after them."], "free_atoms_in_r²SCAN": {"Zn": {"spin": 0, "highest_filled_level_eV": -6.22}, "Hf": {"spin": 2, "highest_filled_level_eV": -3.78}}, "energies_eV": [{"distance_Å": 0.35, "r²SCAN": 7643.5, "LDA": 7628.1, "PBE0": 7639.5, "ωB97M-V": 7644.0, "Hartree–Fock": 7641.2, "ZBL": 8449.7, "Kr–C": 7765.8, "Molière": 8750.7}, {"distance_Å": 0.4, "r²SCAN": 5138.8, "LDA": 5127.8, "PBE0": 5135.9, "ωB97M-V": 5139.6, "Hartree–Fock": 5134.4, "ZBL": 5836.6, "Kr–C": 5326.2, "Molière": 6275.7}, {"distance_Å": 0.45, "r²SCAN": 3583.4, "LDA": 3574.3, "PBE0": 3581.5, "ωB97M-V": 3584.7, "Hartree–Fock": 3581.4, "ZBL": 4145.1, "Kr–C": 3750.5, "Molière": 4597.8}, {"distance_Å": 0.5, "r²SCAN": 2568.0, "LDA": 2560.6, "PBE0": 2566.8, "ωB97M-V": 2569.7, "Hartree–Fock": 2567.2, "ZBL": 3010.8, "Kr–C": 2699.4, "Molière": 3421.7}, {"distance_Å": 0.6, "r²SCAN": 1374.3, "LDA": 1369.4, "PBE0": 1374.5, "ωB97M-V": 1376.9, "Hartree–Fock": 1376.2, "ZBL": 1674.1, "Kr–C": 1473.2, "Molière": 1959.2}, {"distance_Å": 0.7, "r²SCAN": 746.4, "LDA": 743.1, "PBE0": 746.8, "ωB97M-V": 748.5, "Hartree–Fock": 747.3, "ZBL": 981.1, "Kr–C": 847.9, "Molière": 1156.9}, {"distance_Å": 0.8, "r²SCAN": 423.2, "LDA": 420.9, "PBE0": 423.8, "ωB97M-V": 425.1, "Hartree–Fock": 424.0, "ZBL": 598.0, "Kr–C": 507.1, "Molière": 698.0}, {"distance_Å": 0.9, "r²SCAN": 252.0, "LDA": 250.2, "PBE0": 252.7, "ωB97M-V": 253.8, "Hartree–Fock": 253.4, "MP2": 250.5, "CCSD(T)": 251.9, "ZBL": 375.9, "Kr–C": 312.0, "Molière": 428.0}, {"distance_Å": 1.0, "r²SCAN": 155.5, "LDA": 153.8, "PBE0": 156.2, "ωB97M-V": 157.1, "Hartree–Fock": 157.5, "MP2": 154.4, "CCSD(T)": 155.7, "ZBL": 242.4, "Kr–C": 195.9, "Molière": 265.7}, {"distance_Å": 1.1, "r²SCAN": 97.9, "LDA": 96.37, "PBE0": 98.65, "ωB97M-V": 99.43, "Hartree–Fock": 100.5, "MP2": 97.09, "CCSD(T)": 98.46, "ZBL": 159.9, "Kr–C": 125.0, "Molière": 166.6}, {"distance_Å": 1.2, "r²SCAN": 62.33, "LDA": 61.06, "PBE0": 63.24, "ωB97M-V": 63.88, "Hartree–Fock": 65.36, "MP2": 61.72, "CCSD(T)": 63.04, "ZBL": 107.6, "Kr–C": 80.67, "Molière": 105.4}, {"distance_Å": 1.3, "r²SCAN": 40.23, "LDA": 39.12, "PBE0": 41.12, "ωB97M-V": 41.7, "Hartree–Fock": 43.32, "MP2": 39.89, "CCSD(T)": 41.08, "ZBL": 73.74, "Kr–C": 52.56, "Molière": 67.09}, {"distance_Å": 1.4, "r²SCAN": 26.37, "LDA": 25.41, "PBE0": 27.23, "ωB97M-V": 27.78, "Hartree–Fock": 29.38, "MP2": 26.26, "CCSD(T)": 27.34, "ZBL": 51.38, "Kr–C": 34.51, "Molière": 42.98}, {"distance_Å": 1.5, "r²SCAN": 17.53, "LDA": 16.7, "PBE0": 18.35, "ωB97M-V": 18.89, "Hartree–Fock": 20.39, "MP2": 17.74, "CCSD(T)": 18.59, "ZBL": 36.34, "Kr–C": 22.79, "Molière": 27.67}, {"distance_Å": 1.6, "r²SCAN": 11.75, "LDA": 11.03, "PBE0": 12.51, "ωB97M-V": 13.06, "Hartree–Fock": 14.43, "MP2": 12.16, "CCSD(T)": 12.87, "ZBL": 26.06, "Kr–C": 15.13, "Molière": 17.9}, {"distance_Å": 1.8, "r²SCAN": 5.241, "LDA": 4.467, "PBE0": 5.865, "ωB97M-V": 6.108, "Hartree–Fock": 7.494, "MP2": 5.745, "CCSD(T)": 5.994, "ZBL": 13.89, "Kr–C": 6.749, "Molière": 7.57}, {"distance_Å": 2.0, "r²SCAN": 2.148, "LDA": 1.328, "PBE0": 2.492, "ωB97M-V": 2.657, "Hartree–Fock": 3.966, "MP2": 2.781, "CCSD(T)": 2.653, "ZBL": 7.699, "Kr–C": 3.051, "Molière": 3.242}, {"distance_Å": 2.2, "r²SCAN": 0.562, "LDA": -0.11, "PBE0": 0.812, "ωB97M-V": 0.974, "Hartree–Fock": 2.15, "MP2": 1.167, "CCSD(T)": 0.952, "ZBL": 4.398, "Kr–C": 1.393, "Molière": 1.403}, {"distance_Å": 2.4, "r²SCAN": -0.146, "LDA": -0.692, "PBE0": 0.041, "ωB97M-V": 0.201, "Hartree–Fock": 1.206, "MP2": 0.263, "CCSD(T)": 0.138, "ZBL": 2.57, "Kr–C": 0.642, "Molière": 0.612}, {"distance_Å": 2.6, "r²SCAN": -0.408, "LDA": -0.849, "PBE0": -0.263, "ωB97M-V": -0.114, "Hartree–Fock": 0.698, "MP2": -0.13, "CCSD(T)": -0.174, "ZBL": 1.528, "Kr–C": 0.298, "Molière": 0.269}], "closest_approach": {"about": "The turning point of a head-on collision with that energy in the centre-of-mass frame, by interpolating each method's energies.", "values": [{"energy_eV": 1, "distance_Å": {"r²SCAN": 2.127, "LDA": 2.034, "PBE0": 2.168, "ωB97M-V": 2.196, "Hartree–Fock": 2.467, "MP2": 2.228, "CCSD(T)": 2.192, "ZBL": 2.767, "Kr–C": 2.285, "Molière": 2.281}, "formulas'_errors_in_%_of_r²SCAN's_distance": {"ZBL": 30.1, "Kr–C": 7.4, "Molière": 7.2}, "of_the_methods_but_Hartree–Fock": {"spread_in_%_of_r²SCAN's_distance": 9.2, "against_ZBL": "all stop the atoms closer together"}}, {"energy_eV": 3, "distance_Å": {"r²SCAN": 1.93, "LDA": 1.875, "PBE0": 1.96, "ωB97M-V": 1.973, "Hartree–Fock": 2.09, "MP2": 1.98, "CCSD(T)": 1.972, "ZBL": 2.342, "Kr–C": 2.004, "Molière": 2.018}, "formulas'_errors_in_%_of_r²SCAN's_distance": {"ZBL": 21.3, "Kr–C": 3.8, "Molière": 4.6}, "of_the_methods_but_Hartree–Fock": {"spread_in_%_of_r²SCAN's_distance": 5.4, "against_ZBL": "all stop the atoms closer together"}}, {"energy_eV": 10, "distance_Å": {"r²SCAN": 1.64, "LDA": 1.623, "PBE0": 1.659, "ωB97M-V": 1.671, "Hartree–Fock": 1.711, "MP2": 1.652, "CCSD(T)": 1.667, "ZBL": 1.91, "Kr–C": 1.702, "Molière": 1.735}, "formulas'_errors_in_%_of_r²SCAN's_distance": {"ZBL": 16.4, "Kr–C": 3.8, "Molière": 5.8}, "of_the_methods_but_Hartree–Fock": {"spread_in_%_of_r²SCAN's_distance": 2.9, "against_ZBL": "all stop the atoms closer together"}}, {"energy_eV": 30, "distance_Å": {"r²SCAN": 1.369, "LDA": 1.361, "PBE0": 1.376, "ωB97M-V": 1.381, "Hartree–Fock": 1.394, "MP2": 1.368, "CCSD(T)": 1.377, "ZBL": 1.557, "Kr–C": 1.434, "Molière": 1.482}, "formulas'_errors_in_%_of_r²SCAN's_distance": {"ZBL": 13.7, "Kr–C": 4.7, "Molière": 8.2}, "of_the_methods_but_Hartree–Fock": {"spread_in_%_of_r²SCAN's_distance": 1.4, "against_ZBL": "all stop the atoms closer together"}}, {"energy_eV": 100, "distance_Å": {"r²SCAN": 1.095, "LDA": 1.092, "PBE0": 1.097, "ωB97M-V": 1.099, "Hartree–Fock": 1.101, "MP2": 1.094, "CCSD(T)": 1.097, "ZBL": 1.219, "Kr–C": 1.151, "Molière": 1.211}, "formulas'_errors_in_%_of_r²SCAN's_distance": {"ZBL": 11.3, "Kr–C": 5.0, "Molière": 10.6}, "of_the_methods_but_Hartree–Fock": {"spread_in_%_of_r²SCAN's_distance": 0.6, "against_ZBL": "all stop the atoms closer together"}}, {"energy_eV": 300, "distance_Å": {"r²SCAN": 0.865, "LDA": 0.864, "PBE0": 0.866, "ωB97M-V": 0.867, "Hartree–Fock": 0.866, "ZBL": 0.951, "Kr–C": 0.908, "Molière": 0.974}, "formulas'_errors_in_%_of_r²SCAN's_distance": {"ZBL": 9.8, "Kr–C": 4.9, "Molière": 12.6}, "of_the_methods_but_Hartree–Fock": {"spread_in_%_of_r²SCAN's_distance": 0.3, "against_ZBL": "all stop the atoms closer together"}}, {"energy_eV": 1000, "distance_Å": {"r²SCAN": 0.651, "LDA": 0.651, "PBE0": 0.652, "ωB97M-V": 0.652, "Hartree–Fock": 0.652, "ZBL": 0.696, "Kr–C": 0.669, "Molière": 0.728}, "formulas'_errors_in_%_of_r²SCAN's_distance": {"ZBL": 6.9, "Kr–C": 2.7, "Molière": 11.8}, "of_the_methods_but_Hartree–Fock": {"spread_in_%_of_r²SCAN's_distance": 0.2, "against_ZBL": "all stop the atoms closer together"}}, {"energy_eV": 3000, "distance_Å": {"r²SCAN": 0.4763, "LDA": 0.4759, "PBE0": 0.4763, "ωB97M-V": 0.4764, "Hartree–Fock": 0.4763, "ZBL": 0.501, "Kr–C": 0.4836, "Molière": 0.523}, "formulas'_errors_in_%_of_r²SCAN's_distance": {"ZBL": 5.1, "Kr–C": 1.5, "Molière": 9.8}, "of_the_methods_but_Hartree–Fock": {"spread_in_%_of_r²SCAN's_distance": 0.1, "against_ZBL": "all stop the atoms closer together"}}]}, "momentum_transfer_cross_section": {"about": "The classical scattering integral of 1 − cos θ over the impact area, at that energy in the centre-of-mass frame, by our own quadrature. A calculated curve counts only where it's positive, so the pair's attraction is left out. The nuclear stopping is the energy that the moving atom loses to one at rest, integrated over the impact area, and so is that area times half its loss in a head-on collision. It's for the elements' mean masses, and leaves out electronic stopping.", "values": [{"energy_eV": 100, "area_Å²": {"r²SCAN": 4.32, "LDA": 4.29, "PBE0": 4.34, "ωB97M-V": 4.35, "MP2": 4.29, "CCSD(T)": 4.33, "ZBL": 5.4, "Kr–C": 4.75, "Molière": 5.2}, "formulas'_errors_in_%_of_r²SCAN's_area": {"ZBL": 25.1, "Kr–C": 10.1, "Molière": 20.4}, "nuclear_stopping": {"Zn on Hf": {"energy_in_the_laboratory_eV": 137, "eV_Å²": {"r²SCAN": 231.0, "ZBL": 289.0}}, "Hf on Zn": {"energy_in_the_laboratory_eV": 373, "eV_Å²": {"r²SCAN": 632.0, "ZBL": 790.0}}}}, {"energy_eV": 300, "area_Å²": {"r²SCAN": 2.76, "LDA": 2.75, "PBE0": 2.76, "ωB97M-V": 2.77, "ZBL": 3.35, "Kr–C": 3.05, "Molière": 3.46}, "formulas'_errors_in_%_of_r²SCAN's_area": {"ZBL": 21.6, "Kr–C": 10.5, "Molière": 25.3}, "nuclear_stopping": {"Zn on Hf": {"energy_in_the_laboratory_eV": 410, "eV_Å²": {"r²SCAN": 444.0, "ZBL": 539.0}}, "Hf on Zn": {"energy_in_the_laboratory_eV": 1119, "eV_Å²": {"r²SCAN": 1210.0, "ZBL": 1470.0}}}}, {"energy_eV": 1000, "area_Å²": {"r²SCAN": 1.59, "LDA": 1.59, "PBE0": 1.59, "ωB97M-V": 1.59, "ZBL": 1.86, "Kr–C": 1.72, "Molière": 2.02}, "formulas'_errors_in_%_of_r²SCAN's_area": {"ZBL": 17.0, "Kr–C": 7.9, "Molière": 26.9}, "nuclear_stopping": {"Zn on Hf": {"energy_in_the_laboratory_eV": 1366, "eV_Å²": {"r²SCAN": 852.0, "ZBL": 997.0}}, "Hf on Zn": {"energy_in_the_laboratory_eV": 3730, "eV_Å²": {"r²SCAN": 2330.0, "ZBL": 2720.0}}}}, {"energy_eV": 3000, "area_Å²": {"r²SCAN": 0.897, "LDA": 0.895, "PBE0": 0.896, "ωB97M-V": 0.897, "ZBL": 1.0, "Kr–C": 0.93, "Molière": 1.1}, "formulas'_errors_in_%_of_r²SCAN's_area": {"ZBL": 11.6, "Kr–C": 3.8, "Molière": 22.9}, "nuclear_stopping": {"Zn on Hf": {"energy_in_the_laboratory_eV": 4099, "eV_Å²": {"r²SCAN": 1440.0, "ZBL": 1610.0}}, "Hf on Zn": {"energy_in_the_laboratory_eV": 11190, "eV_Å²": {"r²SCAN": 3940.0, "ZBL": 4390.0}}}}]}, "electronic_states": {"about": "In r²SCAN. The screening is the energy as a share of the bare nuclei's repulsion. The spin is the excess of electrons with one spin over those with the other, or 2S. Where S² is well over S(S + 1), the determinant mixes several spin states, and its spin needn't be the true ground state's. Other methods' spins are given where their lowest configuration's differs. A dipole is positive if the second atom's end is. The next configuration's energy is over the lowest's, and is given only where one that was run lies within 1 eV. It has to differ in its numbers of σ, π, δ or φ electrons, or of doubly filled orbitals.", "values": [{"distance_Å": 0.35, "screening": 0.086, "electrons": "36 σ, 42 π, 20 δ, 4 φ", "spin": 2, "S²": 2.38, "highest_filled_level_eV": -5.78, "dipole_D": -1.31, "spin_in_other_methods": {"Hartree–Fock": 4}, "next_configuration_eV": 0.48, "starts_tried": 14}, {"distance_Å": 0.4, "screening": 0.0661, "electrons": "36 σ, 42 π, 20 δ, 4 φ", "spin": 2, "S²": 2.05, "highest_filled_level_eV": -7.4, "dipole_D": 2.47, "starts_tried": 14}, {"distance_Å": 0.45, "screening": 0.0518, "electrons": "36 σ, 42 π, 20 δ, 4 φ", "spin": 2, "S²": 2.01, "highest_filled_level_eV": -6.37, "dipole_D": 1.79, "starts_tried": 19}, {"distance_Å": 0.5, "screening": 0.0413, "electrons": "36 σ, 42 π, 20 δ, 4 φ", "spin": 2, "S²": 2.01, "highest_filled_level_eV": -5.53, "dipole_D": 1.5, "starts_tried": 22}, {"distance_Å": 0.6, "screening": 0.0265, "electrons": "37 σ, 42 π, 19 δ, 4 φ", "spin": 4, "S²": 6.01, "highest_filled_level_eV": -4.21, "dipole_D": 3.6, "starts_tried": 17}, {"distance_Å": 0.7, "screening": 0.0168, "electrons": "38 σ, 42 π, 18 δ, 4 φ", "spin": 4, "S²": 6.02, "highest_filled_level_eV": -4.69, "dipole_D": 4.46, "starts_tried": 20}, {"distance_Å": 0.8, "screening": 0.0109, "electrons": "38 σ, 42 π, 18 δ, 4 φ", "spin": 4, "S²": 6.02, "highest_filled_level_eV": -4.6, "dipole_D": 4.15, "starts_tried": 19}, {"distance_Å": 0.9, "screening": 0.00729, "electrons": "38 σ, 42 π, 18 δ, 4 φ", "spin": 4, "S²": 6.03, "highest_filled_level_eV": -4.06, "dipole_D": 4.27, "next_configuration_eV": 0.91, "starts_tried": 18}, {"distance_Å": 1.0, "screening": 0.005, "electrons": "38 σ, 42 π, 18 δ, 4 φ", "spin": 4, "S²": 6.03, "highest_filled_level_eV": -3.7, "dipole_D": 4.47, "next_configuration_eV": 0.49, "starts_tried": 18}, {"distance_Å": 1.1, "screening": 0.00346, "electrons": "38 σ, 42 π, 18 δ, 4 φ", "spin": 4, "S²": 6.04, "highest_filled_level_eV": -3.43, "dipole_D": 4.56, "next_configuration_eV": 0.05, "starts_tried": 21}, {"distance_Å": 1.2, "screening": 0.0024, "electrons": "39 σ, 42 π, 17 δ, 4 φ", "spin": 4, "S²": 6.01, "highest_filled_level_eV": -4.23, "dipole_D": 2.56, "next_configuration_eV": 0.3, "starts_tried": 27}, {"distance_Å": 1.3, "screening": 0.00168, "electrons": "39 σ, 42 π, 17 δ, 4 φ", "spin": 4, "S²": 6.01, "highest_filled_level_eV": -4.26, "dipole_D": 2.6, "next_configuration_eV": 0.33, "starts_tried": 23}, {"distance_Å": 1.4, "screening": 0.00119, "electrons": "39 σ, 42 π, 17 δ, 4 φ", "spin": 4, "S²": 6.01, "highest_filled_level_eV": -4.27, "dipole_D": 2.59, "spin_in_other_methods": {"MP2": 0}, "next_configuration_eV": 0.32, "starts_tried": 21}, {"distance_Å": 1.5, "screening": 0.000845, "electrons": "39 σ, 42 π, 17 δ, 4 φ", "spin": 4, "S²": 6.01, "highest_filled_level_eV": -4.21, "dipole_D": 2.53, "next_configuration_eV": 0.3, "starts_tried": 21}, {"distance_Å": 1.6, "screening": 0.000605, "electrons": "39 σ, 42 π, 17 δ, 4 φ", "spin": 4, "S²": 6.01, "highest_filled_level_eV": -3.98, "dipole_D": 2.41, "next_configuration_eV": 0.31, "starts_tried": 21}, {"distance_Å": 1.8, "screening": 0.000303, "electrons": "39 σ, 42 π, 17 δ, 4 φ", "spin": 4, "S²": 6.01, "highest_filled_level_eV": -3.66, "dipole_D": 2.09, "spin_in_other_methods": {"LDA": 2, "ωB97M-V": 2, "MP2": 2, "CCSD(T)": 2}, "next_configuration_eV": 0.22, "starts_tried": 23}, {"distance_Å": 2.0, "screening": 0.000138, "electrons": "39 σ, 42 π, 17 δ, 4 φ", "spin": 4, "S²": 6.01, "highest_filled_level_eV": -3.49, "dipole_D": 1.81, "spin_in_other_methods": {"LDA": 2, "PBE0": 2, "ωB97M-V": 2, "MP2": 2, "CCSD(T)": 2}, "next_configuration_eV": 0.0, "starts_tried": 23}, {"distance_Å": 2.2, "screening": 3.97e-05, "electrons": "40 σ, 42 π, 16 δ, 4 φ", "spin": 2, "S²": 2.28, "highest_filled_level_eV": -4.36, "dipole_D": 0.45, "spin_in_other_methods": {"Hartree–Fock": 4}, "next_configuration_eV": 0.14, "starts_tried": 24}, {"distance_Å": 2.4, "screening": -1.13e-05, "electrons": "40 σ, 42 π, 16 δ, 4 φ", "spin": 2, "S²": 2.24, "highest_filled_level_eV": -4.34, "dipole_D": 0.37, "next_configuration_eV": 0.24, "starts_tried": 24}, {"distance_Å": 2.6, "screening": -3.41e-05, "electrons": "40 σ, 42 π, 16 δ, 4 φ", "spin": 2, "S²": 2.2, "highest_filled_level_eV": -4.2, "dipole_D": 0.32, "next_configuration_eV": 0.23, "starts_tried": 23}]}, "convergence_with_the_basis": [{"distance_Å": 0.5, "r²SCAN_eV": {"double_zeta": 2603.1, "triple_zeta": 2568.0, "quadruple_zeta": 2562.2}, "triple_over_quadruple_in_%": 0.2}, {"distance_Å": 0.9, "r²SCAN_eV": {"double_zeta": 256.3, "triple_zeta": 252.0, "quadruple_zeta": 251.4}, "triple_over_quadruple_in_%": 0.3}, {"distance_Å": 1.4, "r²SCAN_eV": {"double_zeta": 26.73, "triple_zeta": 26.37, "quadruple_zeta": 26.25}, "triple_over_quadruple_in_%": 0.5}, {"distance_Å": 2.0, "r²SCAN_eV": {"double_zeta": 2.162, "triple_zeta": 2.148, "quadruple_zeta": 2.135}, "triple_over_quadruple_in_%": 0.6}], "against_VASP": {"about": "How close VASP's PAW files can come. These are other runs than those above: r²SCAN without spin and with Fermi smearing of 0.3 eV, for the pair and its atoms, so that both codes treat spin and occupations alike. The values are free energies. VASP had its PBE-made files, a cubic box of 11 Å and the stated cutoff. Its error is against PySCF with all electrons, and includes those of its frozen cores, its overlapping spheres, its cutoff and its box, and that of PySCF's basis. The box's reached 3.5% in tests with Cs, at 3 eV. VASP's error is given as a percentage only where the all-electron repulsion is over 3 eV. A null is a run that didn't converge or finish, as VASP's may not where its spheres overlap far.", "values": [{"distance_Å": 1.0, "all_electrons_eV": 155.5, "VASP_eV": {"Zn and Hf at 400 eV": 71.9, "Zn and Hf_pv at 400 eV": 159.3, "Zn_sv_GW and Hf_sv_GW at 900 eV": 171.9}, "error_in_%": {"Zn and Hf at 400 eV": -53.8, "Zn and Hf_pv at 400 eV": 2.5, "Zn_sv_GW and Hf_sv_GW at 900 eV": 10.5}}, {"distance_Å": 1.1, "all_electrons_eV": 97.62, "VASP_eV": {"Zn and Hf at 400 eV": 47.4, "Zn and Hf_pv at 400 eV": 102.1, "Zn_sv_GW and Hf_sv_GW at 900 eV": 103.4}, "error_in_%": {"Zn and Hf at 400 eV": -51.5, "Zn and Hf_pv at 400 eV": 4.5, "Zn_sv_GW and Hf_sv_GW at 900 eV": 5.9}}, {"distance_Å": 1.2, "all_electrons_eV": 62.03, "VASP_eV": {"Zn and Hf at 400 eV": 31.38, "Zn and Hf_pv at 400 eV": 65.36, "Zn_sv_GW and Hf_sv_GW at 900 eV": 63.31}, "error_in_%": {"Zn and Hf at 400 eV": -49.4, "Zn and Hf_pv at 400 eV": 5.4, "Zn_sv_GW and Hf_sv_GW at 900 eV": 2.1}}, {"distance_Å": 1.3, "all_electrons_eV": 39.92, "VASP_eV": {"Zn and Hf at 400 eV": 21.14, "Zn and Hf_pv at 400 eV": 41.92, "Zn_sv_GW and Hf_sv_GW at 900 eV": 39.82}, "error_in_%": {"Zn and Hf at 400 eV": -47.0, "Zn and Hf_pv at 400 eV": 5.0, "Zn_sv_GW and Hf_sv_GW at 900 eV": -0.2}}, {"distance_Å": 1.4, "all_electrons_eV": 26.05, "VASP_eV": {"Zn and Hf at 400 eV": 14.66, "Zn and Hf_pv at 400 eV": 27.02, "Zn_sv_GW and Hf_sv_GW at 900 eV": 25.74}, "error_in_%": {"Zn and Hf at 400 eV": -43.7, "Zn and Hf_pv at 400 eV": 3.8, "Zn_sv_GW and Hf_sv_GW at 900 eV": -1.2}}, {"distance_Å": 1.5, "all_electrons_eV": 17.21, "VASP_eV": {"Zn and Hf at 400 eV": 10.48, "Zn and Hf_pv at 400 eV": 17.59, "Zn_sv_GW and Hf_sv_GW at 900 eV": 16.98}, "error_in_%": {"Zn and Hf at 400 eV": -39.1, "Zn and Hf_pv at 400 eV": 2.2, "Zn_sv_GW and Hf_sv_GW at 900 eV": -1.4}}, {"distance_Å": 1.6, "all_electrons_eV": 11.47, "VASP_eV": {"Zn and Hf at 400 eV": 7.604, "Zn and Hf_pv at 400 eV": 11.55, "Zn_sv_GW and Hf_sv_GW at 900 eV": 11.31}, "error_in_%": {"Zn and Hf at 400 eV": -33.7, "Zn and Hf_pv at 400 eV": 0.7, "Zn_sv_GW and Hf_sv_GW at 900 eV": -1.4}}, {"distance_Å": 1.8, "all_electrons_eV": 5.026, "VASP_eV": {"Zn and Hf at 400 eV": 3.887, "Zn and Hf_pv at 400 eV": 4.99, "Zn_sv_GW and Hf_sv_GW at 900 eV": 4.912}, "error_in_%": {"Zn and Hf at 400 eV": -22.7, "Zn and Hf_pv at 400 eV": -0.7, "Zn_sv_GW and Hf_sv_GW at 900 eV": -2.3}}, {"distance_Å": 2.0, "all_electrons_eV": 1.947, "VASP_eV": {"Zn and Hf at 400 eV": 1.656, "Zn and Hf_pv at 400 eV": 1.925, "Zn_sv_GW and Hf_sv_GW at 900 eV": 1.88}}, {"distance_Å": 2.2, "all_electrons_eV": 0.455, "VASP_eV": {"Zn and Hf at 400 eV": 0.39, "Zn and Hf_pv at 400 eV": 0.443, "Zn_sv_GW and Hf_sv_GW at 900 eV": 0.428}}, {"distance_Å": 2.4, "all_electrons_eV": -0.228, "VASP_eV": {"Zn and Hf at 400 eV": -0.235, "Zn and Hf_pv at 400 eV": -0.232, "Zn_sv_GW and Hf_sv_GW at 900 eV": -0.231}}]}, "notes_on_the_results": {"doubts": ["At 1.8, 2, 2.2 Å a coupled-cluster amplitude is over 0.25, so one determinant describes the pair poorly, and MP2 and CCSD(T) are less sure there."]}, "run_times": ["a free atom's levels in PySCF, in r²SCAN and then Hartree–Fock, to choose its frozen core, 2 runs (1 atoms): 3 to 20 s each on 16 vCPUs (AMD EPYC).", "all-electron runs of a free atom in PySCF: a search of its configurations in r²SCAN, and then LDA, PBE0, ωB97M-V, Hartree–Fock, MP2 and CCSD(T), 2 runs (1 atoms): 11 to 657 s each on 16 vCPUs (AMD EPYC).", "all-electron runs of the pair at each distance in PySCF: a search of its configurations in r²SCAN, and then LDA, PBE0, ωB97M-V, Hartree–Fock, MP2 and CCSD(T) (2 atoms): 10,049 s on 32 vCPUs (AMD EPYC).", "a search of the pair's configurations, in all-electron Hartree–Fock in PySCF (2 atoms): 6,347 s on 32 vCPUs (AMD EPYC).", "all-electron runs of a free atom in PySCF, from each high-spin filling of its s and d orbitals: r²SCAN, LDA, PBE0, ωB97M-V, Hartree–Fock, MP2 and CCSD(T) (1 atoms): 282 s on 16 vCPUs (AMD EPYC).", "all-electron r²SCAN single points without spin in PySCF, of the pair and its atoms (2 atoms): 391 s on 16 vCPUs (Intel Xeon)."]}